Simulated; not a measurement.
{"formula": "PdPtSn", "space_group": "P6_3/mmc", "property": "plasma frequency and Fermi velocity", "method": {"name": "r²SCAN", "program": "The DFT code and BoltzTraP2 26.3.1", "known_error": "In our tests on 28 metals, its plasma frequencies missed the measured ones by 13% in the median and were mostly too high, most of all in the magnets Fe and FeSn, at 1.7 and 2.6 times the measured."}, "notes": ["BoltzTraP2 interpolated the bands from 1020 irreducible k-points. The sums over the Fermi surface are at 300 K, without spin–orbit coupling. The plasma frequency is Drude's, unscreened. All electrons are taken to have one mean free path λ, which isn't calculated. Correlations that make electrons heavier are left out."], "structure": {"cell": {"a": 4.544, "c": 5.719}, "sites": [["Pd", "2a", 0, 0, 0], ["Pt", "2c", "1/3", "2/3", 0.25], ["Sn", "2d", "1/3", "2/3", 0.75]], "relaxed_in": "r²SCAN", "starting_structure": "a calculated one from the Open Quantum Materials Database"}, "values": {"plasma_frequency_eV": 6.68, "rms_fermi_velocity_1e5_m_per_s": 8.34, "resistivity_times_mean_free_path_1e-16_ohm_m2": 9.61, "lowest_plasma_frequency_eV": 5.47, "highest_plasma_frequency_eV": 7.21, "resistivity_times_mean_free_path_along_best_axis_1e-16_ohm_m2": 8.66, "resistivity_times_mean_free_path_along_worst_axis_1e-16_ohm_m2": 12.3}, "ground_state": {"method": "r²SCAN", "program": "dft", "energy_above_hull_meV_per_atom": 43, "magnetic_order": "none"}, "notes_on_the_results": {"notes": ["The plasma frequency is 7.21 eV in the ab plane and 5.47 along c, with a root mean square of 6.68. On their own k-mesh, these sums have 0.42 states per eV and atom at the Fermi level.", "The resistivity times λ is 8.66 × 10⁻¹⁶ Ω m² in the ab plane and 12.3 along c, with a harmonic mean of 9.61.", "The remaining notes are on the crystal's structure and ground state.", "The crystal's relaxation began in space group Pnma with 12 atoms in the primitive cell, and ended within 0.03 Å of the higher symmetry of space group P6_3/mmc."]}, "run_times": {"this_property": ["r²SCAN single point with band energies, 5 runs (6 atoms, 567 k-points): from 20 s (bands at 70 k-points) to 40 s (bands at 320 k-points) on 4 vCPUs (Intel Xeon), summing to 2.5 min.", "r²SCAN single point with band energies, 2 runs (6 atoms, 567 k-points): 12 s (bands at 396 k-points) and 18 s (bands at 1,020 k-points) on 16 vCPUs (Intel Xeon).", "BoltzTraP2, band interpolation and Boltzmann transport, 4 runs (6 atoms, 4 bands): from 8 s (70 irreducible k-points) to 14 s (1,020 irreducible k-points) on 4 vCPUs (AMD EPYC), summing to 40 s.", "Together these used 21 vCPU-minutes."]}}